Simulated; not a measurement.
{"formula": "K2U3WO12", "space_group": "P-1", "property": "effective masses", "method": {"name": "r²SCAN+U without spin–orbit coupling or phonons, as the bare bands' conductivity masses, averaged over each edge's carriers at 300 K", "program": "The DFT code and BoltzTraP2 26.3.1"}, "notes": ["A carrier's mass is the harmonic mean over directions.", "The distance to the next band is the least at one k-point, among the states within 0.1 eV of the edge.", "A density-of-states mass is that of one band with both spins which would hold as many carriers.", "The moments are held in their order, which a real crystal may have lost at 300 K. Another order, even of nearly the same energy, can halve or double a heavy mass.", "Values are capped at 50 mₑ. A heavier mass is only rough, and the interpolation's noise can make it far too light.", "These masses can depend strongly on the U, and with the same U two codes differed by a quarter in one of our tests. Real carriers in such a crystal may hop as small polarons, which are left out.", "In reality an actinide's 5f bands are much changed by spin–orbit coupling and by correlation, which are left out, so the figures for any edge that is made of them are only a rough guide.", "Coordinates of k are in the reciprocal axes of the conventional cell.", "The remaining notes are on the crystal's structure and ground state.", "The ground state's moments on uranium are the spins alone, without the orbital moments that spin–orbit coupling brings. The real moments on uranium, and their order, may be quite different, or they may vanish.", "In our tests on UO₂, CeO₂ and CeF₃, the gap in r²SCAN+U was about 1 to 3 eV too narrow (against the measured gaps in Chen and Kaltsoyannis, J. Phys. Chem. C 126, 11426, 2022; Lukens et al., Chemical Science, 2023; and Itoh et al., Journal of Luminescence, 2009).", "With spin–orbit coupling a gap in r²SCAN+U is usually too narrow, so it needn't be nearer the real one than the gap without.", "r²SCAN+U can choose the wrong magnetic order, or give one to a crystal that really has none.", "With a U, an order of the d orbitals can distort a crystal far more than it really does."], "caution": "Some of these results are doubtful; see the notes after them.", "values": {"electron_mass_mₑ": "over 50", "electron_masses_by_direction_mₑ": {"at 15° from [10−1]": "over 50", "at 5° from [101]": "over 50", "at 14° from the normal to the ac plane": "over 50"}, "electron_density_of_states_mass_mₑ": 32, "effective_density_of_conduction_states_at_300_K_per_cm3": 4.5e+21, "conduction_bottom_at": "zone-boundary point k = (0.5, 0, 0.5)", "distance_to_the_next_conduction_band_of_its_spin_eV": 0.13, "distance_to_the_conduction_bottom_of_the_other_spin_eV": 0.0, "hole_mass_mₑ": "over 50", "hole_masses_by_direction_mₑ": {"at 10° from [10−1]": "over 50", "at 25° from [1−11]": "over 50", "at 9° from [011]": "over 50"}, "hole_density_of_states_mass_mₑ": 25, "effective_density_of_valence_states_at_300_K_per_cm3": 3e+21, "valence_top_at": "zone-boundary point k = (0.5, 0.5, 0)", "distance_to_the_next_valence_band_of_its_spin_eV": 0.89, "distance_to_the_valence_top_of_the_other_spin_eV": 0.04}, "structure": {"cell": {"a": 7.705, "b": 7.716, "c": 7.73, "alpha": 61.49, "beta": 62.03, "gamma": 61.12}, "sites": [["K", "2i", 0.1853, 0.4663, 0.6899], ["U", "1a", 0, 0, 0], ["U", "1e", 0.5, 0.5, 0], ["U", "1f", 0.5, 0, 0.5], ["W", "1d", 0.5, 0, 0], ["O", "2i", 0.176, 0.6791, 0.0636], ["O", "2i", 0.1961, 0.0765, 0.6731], ["O", "2i", 0.2111, 0.0641, 0.0499], ["O", "2i", 0.4426, 0.2907, 0.9401], ["O", "2i", 0.4453, 0.3138, 0.3263], ["O", "2i", 0.4487, 0.9411, 0.286]], "relaxed_in": "r²SCAN+U (U = 1 eV on uranium and 3 eV on W)", "starting_structure": "a calculated one from the Alexandria database"}, "ground_state": {"method": "r²SCAN+U", "program": "dft", "energy_above_hull_meV_per_atom": 77, "magnetic_order": "ferrimagnetic"}, "notes_on_the_results": {"notes": ["The conduction band comes within 0.02 eV of its bottom at the zone-boundary point k = (0.5, 0.5, 0) too.", "Electrons, whose edge lies at the zone-boundary point k = (0.5, 0, 0.5): 1700 mₑ at 15° from [10−1], 2300 at 5° from [101] and 4600 at 14° from the normal to the ac plane, with a harmonic mean of 2400. Their band comes within 0.02 eV of that edge at the zone-boundary point k = (0.5, 0.5, 0), where the gap counts as direct. Their density-of-states mass, that of one band with both spins which would hold as many carriers as all their valleys do, is 31.9 mₑ. At the edge's own wavevector, the next band of its spin lies 0.22 eV higher. Among the states within 0.1 eV of the edge, that vertical distance falls to about 0.13 eV. The other spin's edge lies at about the same level.", "Holes, whose edge lies at the zone-boundary point k = (0.5, 0.5, 0): 1500 mₑ at 10° from [10−1], 3600 at 25° from [1−11] and 5900 at 9° from [011], with a harmonic mean of 2600. Their density-of-states mass, that of one band with both spins which would hold as many carriers as all their valleys do, is 24.5 mₑ. At the edge's own wavevector, the next band of its spin lies 1.10 eV lower. Among the states within 0.1 eV of the edge, that vertical distance falls to about 0.89 eV. The other spin's edge lies about 0.04 eV lower.", "HSE06 puts the conduction bottom at zone-boundary point k = (0.5, 0.5, 0.5), so the electrons' masses may differ from these.", "HSE06 puts the valence top at zone-boundary point k = (0.5, 0.5, 0.5), so the holes' masses may differ from these.", "The gap of these bands, 1.53 eV, is well under HSE06's, 2.86, so their edges may be other states than the real ones, or have other shapes.", "The remaining notes are on the crystal's structure and ground state.", "The crystal's relaxation moved far from the starting structure.", "The crystal's relaxation began in space group R-3m with 18 atoms in the primitive cell, and didn't keep that symmetry.", "Its opposed U moments are equal, as in an antiferromagnet, and it counts as ferrimagnetic only because no symmetry relates their sites."], "on_the_method": {"known_error": "We have no test on magnets or on bands as narrow as its electrons' and holes', whose masses depend strongly on the functional and the U, and whose real carriers often hop as small polarons."}}, "run_times": {"this_property": ["r²SCAN+U single point with band energies, 4 runs (18 atoms, 144 k-points, spin-polarised): from 2.2 min (bands at 106 k-points) to 3.4 min (bands at 307 k-points) on 16 vCPUs (Intel Xeon), summing to 11 min.", "BoltzTraP2, band interpolation and Boltzmann transport (18 atoms, 8 bands, 373 irreducible k-points): 6 s on 4 vCPUs (AMD EPYC).", "Together these used 3.0 vCPU-hours."]}}